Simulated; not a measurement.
{"step": "Ir(acac)(CO)2* → Ir(acac)(CO)* + CO*", "covered_by": "Al*, 8 in the cell, or 4.4 a nm²", "abbreviations": {"acac": "acetylacetonate, C5H7O2"}, "face": "Ir(211)", "about": "Part of a network of reactions for the thermal atomic layer deposition of Ir on itself. The slab was cut from the crystal at rev-vdW-DF2's lattice (a = 3.859 Å), and is 8.5 Å thick, with its lowest 50% of atoms held. It has (111) terraces three atoms wide, between (100) steps. In rev-vdW-DF2's tests of this slab with Cl, CO and an adatom, a finer k-mesh than the energies' moved an energy of adsorption by up to 0.008 eV (0.4%), a wider cell (where the site was the same) by 0.009 eV (0.5%), and more held layers by 0.02 eV (1.2%), where the percentages are of those energies' mean size.", "method": "Plane-wave PAW DFT in our DFT code. rev-vdW-DF2 made the structures and vibrations, from starts that learned potentials proposed, and r²SCAN+rVV10, optB88-vdW and RPBE are single points on those structures. optB88-vdW is close kin to rev-vdW-DF2, so their agreement shows little. RPBE has no dispersion, so it binds large fragments too weakly, to the slab and to each other. A star marks what is adsorbed. Energies are electronic, with no zero-point energy unless they say so. PET-MAD ran with D3 dispersion. The slab is Ir120, with its lowest 60 atoms held, in a cell of 1.82 nm² by 27.5 Å, with a dipole correction. Its k-mesh is 2×2 shifted for structures and 2×2 shifted for energies, which are extrapolated from a Gaussian smearing of 0.2 eV. Each energy had a search for lower electronic states. rev-vdW-DF2's also tested for a magnet, and the other methods have spin only where it found one. In a bond or a structure the slab's atoms are marked (s) and the layer's (l), and z is from the slab's highest atom under the layer alone. Atoms count as bonded within 1.22 times the sum of their covalent radii plus 0.1 Å, and hollows of different stacking aren't told apart. Wavenumbers are with the slab held still, so by the reduced mass the stretch of a bond to one of its atoms is too low, by up to about half where that atom is much the lighter. The layer is held still too, so the stretch of a heavy atom's bond to one of its light atoms can be several times too low. The layer serves as the surface. Its atoms stay near their places in the lowest arrangement found in which all touch the slab, and none of the slab's moves by over about 1.8 Å. Each energy is taken against that layer alone. Whatever the equation names is added to the whole layer. Whether such a layer would form, or last at a process's temperature, isn't tested here. Each reactant and product is at its lowest found, in a cell of its own with the whole layer.", "the_layer_alone_in_rev-vdW-DF2": {"copies_by_their_bonds": {"Al to 5 Ir": 8}, "contacts_of_bonding_length_between_copies": {"Al–Al": 6}}, "search": "The learned potential PET-MAD began 18 scans and 40 guesses with the bonds half made, and refined the lowest. DFT tried 2 of its lowest paths, and a lower one may exist. Moves between sites are taken to be faster than the step.", "known_errors": ["Against 15 barriers of small molecules on Ru, Rh, Ir and NiAl, derived from measurements (three are those of functionals that match molecular beams, one of them RPBE), the mean absolute error was 0.41 eV (46% of the mean size) in rev-vdW-DF2, 0.50 (55%) in r²SCAN+rVV10, 0.35 (39%) in optB88-vdW and 0.16 (18%) in RPBE. On average rev-vdW-DF2 put the 7 from the gas 0.56 eV (77%) too low, the 5 splittings on the surface 0.29 eV (31%) too low and the 3 recombinations 0.28 eV (22%) too high. In rev-vdW-DF2, 29 differences between them of over 0.2 eV (0.87 on average) were 58% off, and 86% had the right sign. So rev-vdW-DF2 missed our pass mark (0.2 eV and 25%, with differences under 50% off and 85% right in sign). RPBE met it. Trends between faces are barely tested. No measured case had a halogen, a precursor or a large ligand, or was on Mo or a silicide.", "In all 26 whole reactions that were checked against tabulated enthalpies (of metal halides, carbonyls and RuO₄), all four methods put the way from the gaseous precursor to the film too far uphill, by a mean 1.6 to 1.9 eV a molecule (47% to 57% of the mean size). Their spread doesn't show this error, and how it's shared among the steps is unknown.", "That check is of clean faces. Among spectators only two values were checked, water's binding among O on Ru and CO's barrier to burning among O on Rh (with 0.44 of a layer, against the measured 0.5), and the mean absolute error was 0.18 eV (20% of the mean size) in rev-vdW-DF2, 0.33 (37%) in r²SCAN+rVV10, 0.18 (21%) in optB88-vdW and 0.27 (30%) in RPBE. These are too few for a pass.", "A lower arrangement may exist. A fragment that is no step's reactant has seldom had such a start.", "Of 161 random states and tops on covered faces, a search twice as long from another seed found one lower by over 0.1 eV for 29 (18%), by 1.12 eV at most, and only a higher one for 25. It found one for 1 of the 2 that had none.", "In 14 random cases with no spin in the narrower cells, VASP's r²SCAN+rVV10 gave the saddles' heights over their two ends within 0.008 eV of this program's on average (1.0% of their mean size), and 0.04 eV at worst."], "outcome": "On the lowest proposed path DFT couldn't converge this step's saddle, so the barrier is only an estimate, which may be too high or too low. The top is no stationary point: DFT relaxed it with its reacting coordinates held where PET-MAD's path was highest, and with springs on any other bond within the adsorbate that was about to part. ", "top_above_the_reactants_eV": {"clean": {"rev-vdW-DF2": 0.02, "r²SCAN+rVV10": 0.0, "optB88-vdW": 0.01, "RPBE": -0.01}}, "top_above_the_free_molecule_eV": {"clean": {"rev-vdW-DF2": -4.34, "r²SCAN+rVV10": -5.09, "optB88-vdW": -4.24, "RPBE": -1.99}}, "in_rev-vdW-DF2": {"apart": {"Ir(acac)(CO)2*": "Ir to 1 Al and 2 Ir; O to 1 Ir; O to 1 Al (×2); C to 1 Al and 1 Ir"}, "at_the_top": {"bonds_to_the_slab_Å": {"Ir1–Ir(s)": [2.56, 2.65, 2.82], "C8–Al(l)": [2.43], "O15–Al(l)": [1.81], "C16–Ir(s)": [1.97, 1.99, 2.49], "C16–Al(l)": [2.29], "O17–Al(l)": [1.84], "O19–Al(l)": [1.94]}, "own_bonds_Å": {"C2–C6": 1.5, "Ir1–O7": 2.12, "C6–O7": 1.27, "C6–C8": 1.45, "C8–C10": 1.43, "C10–C11": 1.48, "C10–O15": 1.29, "C16–O17": 1.3, "Ir1–C18": 1.78, "C18–O19": 1.22}, "bader_charge_e": -1.94, "bader_charges_e": {"Ir1": 0.45, "C2": -0.01, "C6": 0.81, "O7": -1.1, "C8": -0.32, "C10": 0.74, "C11": -0.0, "O15": -1.32, "C16": 0.38, "O17": -1.29, "C18": 0.72, "O19": -1.32}, "work_function_eV": {"the_layer_alone": 4.86, "with_it": 4.33}, "wavenumbers_cm-1": "110i 59 69 74 89 104 113 119 128 137 145 157 188 213 237 257 270 303 371 392 429 430 455 472 505 523 573 575 600 642 832 903 916 979 987 996 1010 1165 1225 1259 1317 1327 1350 1385 1399 1415 1424 1442 1488 1623 2779 2843 2985 2991 3049 3057 3067"}}, "doubts": ["Some of these results are doubtful; see the notes after them."], "notes_on_the_results": {"doubts": ["In rev-vdW-DF2 2 of 4 starts of Ir(acac)(CO)2* didn't stay as they were. The lowest of those became Ir(CO)* + acac* + CO*, 2.83 eV below the given state, which may be short-lived."]}, "run_times": ["a search for a fragment's layers with the learned potential PET-MAD (160 atoms): 3,839 s on 16 vCPUs (AMD EPYC).", "anneals by molecular dynamics, and relaxations with a learned potential, and not DFT (128 atoms): 118 s on one shared H100.", "relaxations with a learned potential, and not DFT (128 atoms): 1 s on one shared H100.", "rev-vdW-DF2 relaxation of a slab in our DFT code, 4 runs (128 atoms): 188 to 213 s each on 16 vCPUs (AMD EPYC).", "rev-vdW-DF2 single point on a slab in our DFT code, with a search for lower electronic states, 4 runs (128 to 147 atoms): 131 to 953 s each on 16 vCPUs (AMD EPYC, Intel Xeon).", "a search for a fragment's poses with the learned potential PET-MAD (147 atoms): 3,430 s on 16 vCPUs (AMD EPYC).", "a search for a step's saddles with the learned potential PET-MAD (147 atoms): 3,086 s on 16 vCPUs (AMD EPYC).", "rev-vdW-DF2 search for a saddle and its ends in our DFT code, with the learned potential PET-MAD choosing the steps (147 atoms): 3,031 s on 16 vCPUs (AMD EPYC).", "r²SCAN+rVV10 single point on a slab in our DFT code, with a search for lower electronic states, 2 runs (128 to 147 atoms): 359 to 1,980 s each on 16 vCPUs (Intel Xeon).", "optB88-vdW single point on a slab in our DFT code, with a search for lower electronic states, 2 runs (128 to 147 atoms): 69 to 144 s each on 16 vCPUs (AMD EPYC, Intel Xeon).", "RPBE single point on a slab in our DFT code, with a search for lower electronic states, 2 runs (128 to 147 atoms): 69 to 187 s each on 16 vCPUs (AMD EPYC, Intel Xeon).", "rev-vdW-DF2 force constants of an adsorbate by finite differences in our DFT code, 4 runs (147 atoms): 1,450 to 3,638 s each on 16 vCPUs (AMD EPYC, Intel Xeon)."]}